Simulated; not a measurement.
{"formula": "Nb2Se", "space_group": "C2/m", "property": "phonon-limited electrical resistivity", "method": {"name": "Harmonic phonons and their coupling to the electrons by linear response in r²SCAN, without spin–orbit coupling, and then the Boltzmann equation, whose result our own script scales to the converged plasma energy", "program": "dft", "known_error": "In our tests it gave 0.35 to 1.6 times the measured resistivities of 37 compounds, and typically 0.85 times."}, "notes": ["The mesh of phonons stands for a supercell 11 Å wide. The electrons' smearing of 0.4 eV, with which the phonons were calculated, can hide a weak charge-density wave. For the sums over the Fermi surface, the phonons and their coupling were interpolated onto a much denser mesh.", "The resistivity that is given without an axis is the inverse of the conductivity's mean over directions, the mean free path is a mean too, and the plasma energy a root mean square.", "In our tests on 20 superconductors, λ in r²SCAN was typically 1.5 times the value inferred from experiment."], "caution": "Some of these results are doubtful; see the notes after them.", "structure": {"cell": {"a": 14.044, "b": 3.434, "c": 9.35, "beta": 92.42}, "sites": [["Nb", "4i", 0.0849, 0, 0.3978], ["Nb", "4i", 0.2172, 0, 0.1221], ["Nb", "4i", 0.2565, 0, 0.6229], ["Nb", "4i", 0.4141, 0, 0.3546], ["Se", "4i", 0.1401, 0, 0.8594], ["Se", "4i", 0.4235, 0, 0.8148]], "relaxed_in": "r²SCAN", "starting_structure": "a measured one from the Crystallography Open Database"}, "values": {"resistivity_300K_microohm_cm": 110, "principal_resistivity_300K_microohm_cm": [89, 110, 140], "directions_of_principal_resistivity": ["along b", "at 2° to a", "along c"], "resistivity_rise_300K_percent_per_K": 0.36, "resistivity_77K_microohm_cm": 16, "resistivity_of_8nm_wire_along_best_of_three_axes_300K_microohm_cm": 110, "current_weighted_mean_free_path_300K_nm": 2.7, "drude_lifetime_300K_fs": 7.4, "electronic_thermal_conductivity_by_wiedemann_franz_300K_W_per_m_K": 6.7, "plasma_energy_eV": 2.5, "principal_plasma_energy_eV": [2.1, 2.4, 2.8], "directions_of_principal_plasma_energy": ["at 1° to c", "at 2° to a", "along b"], "root_mean_square_fermi_speed_1e6_m_per_s": 0.29, "states_of_both_spins_at_fermi_level_per_eV_per_atom": 0.52, "electron_phonon_coupling_lambda": 0.61, "transport_electron_phonon_coupling": 0.6, "phonon_energy_below_which_half_of_the_transport_coupling_lies_meV": 18, "phonon_energy_below_which_half_of_the_resistivity_at_77K_lies_meV": 16}, "ground_state": {"method": "r²SCAN", "program": "dft", "energy_above_hull_meV_per_atom": 0, "magnetic_order": "none"}, "notes_on_the_results": {"notes": ["In μΩ cm, the resistivity is 1207 times the transport coupling, λ_tr, over the square of the plasma energy in eV, times 0.95 for how fully 300 K excites the phonons, and times 0.96 for the rest: the current favours the states that scatter least, and the bands change within kT of the Fermi level. The rise with temperature and the value at 77 K are by Ziman's formula, which at 77 K lay 10 to 80% above the full Boltzmann equation in our tests.", "The mean free path is so short that a real crystal's resistivity would begin to saturate, below the value given. The wire is a square one along b, the best of three directions at right angles, whose walls scatter every electron diffusely. Wires in other directions may differ: in our two tests on cubic metals, they gave up to 7% more in NiAl, and about twice as much in ReO₃.", "The mean free path isn't scaled to the converged plasma energy, and its convergence with the mesh for the Fermi surface wasn't checked. With an eighth of the points on the mesh for the Fermi surface, the resistivity comes out 5% lower, and changes by up to 7% along single directions, and the wire's differs by 6%. That is usually mostly the coarser mesh's own error, and no error bar. The full mesh's density of states is within 3% of the converged one. The phonons' own mesh wasn't refined. At q = (0.5, 0.5, 0), q = (0.5, 0.5, −0.5), q = (1, 0, 0) and q = (1, 0, −0.5) in the reciprocal axes of the cell that is given, where a distortion would double the primitive cell, the phonons are merely interpolated, so an instability there could be missed."]}, "run_times": {"this_property": ["r²SCAN single point, 2 runs (12 atoms): 9 s (40 k-points) and 42 s (432 k-points) on 4 vCPUs (Intel Xeon 6975P-C).", "r²SCAN relaxation (12 atoms, 180 k-points, 4 steps): 36 s on 4 vCPUs (Intel Xeon 6975P-C).", "r²SCAN DFPT electron–phonon coupling with its ground state, Boltzmann resistivity and Eliashberg equations (12 atoms, 270 k-points, 10-point q-mesh, 5,120-point fine k- and q-mesh): 3.1 h on 60 vCPUs (AMD EPYC).", "Together these used 185 vCPU-hours."]}}